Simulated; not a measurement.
{"formula": "C10H16CaCuO10", "space_group": "P-1", "property": "band gap and magnetic moments under pressure", "method": {"name": "r²SCAN+rVV10, from cells of slightly less and more volume with the shape and atoms relaxed, at 0 K", "program": "dft", "known_error": "In our tests of r²SCAN on nine mostly stiff crystals without moments, the gap's dE/d ln V was on average 1.0 eV from the measured one and its dE/dP 7 meV per GPa, though a soft crystal's error per GPa can be many times that, and those tests say nothing of a magnet's slopes."}, "notes": ["The remaining notes are on the crystal's structure and ground state.", "r²SCAN binds monovalent Cu in oxides too weakly against divalent Cu and the metal, by about 0.1 eV for each Cu atom in our test against measurement. So it makes Cu₂O unstable against CuO and Cu, though the real one is stable.", "Without a U, the gap in r²SCAN+rVV10 of a compound with moments on an open d shell can be several times too narrow.", "r²SCAN+rVV10 can choose the wrong magnetic order, or give one to a crystal that really has none."], "caution": "The crystal's structure or ground state is in some doubt; see the notes after the results.", "values": {"gap_slope_with_pressure_meV_per_GPa": null, "gap_slope_with_log_volume_eV": null, "least_direct_gap_slope_with_log_volume_eV": null, "log_moment_slope_with_log_volume": null, "hydrostatic_bulk_modulus_GPa": null}, "structure": {"cell": {"a": 8.713, "b": 9.526, "c": 9.571, "alpha": 79.26, "beta": 67.62, "gamma": 74.51}, "sites": [["Ca", "2i", -0.0031, 0.2461, 0.2441], ["Cu", "2i", 0.1818, 0.1179, 0.7903], ["H", "2i", 0.1388, 0.8889, 0.4194], ["H", "2i", 0.1504, 0.9732, 0.5364], ["H", "2i", 0.1562, 0.5048, 0.0401], ["H", "2i", 0.1645, 0.3811, 0.953], ["H", "2i", 0.2414, 0.5247, 0.3698], ["H", "2i", 0.1815, 0.7025, 0.2021], ["H", "2i", 0.4254, 0.3996, 0.2717], ["H", "2i", 0.4367, 0.5117, 0.3933], ["H", "2i", 0.3792, 0.6154, 0.0767], ["H", "2i", 0.3724, 0.737, 0.1993], ["H", "2i", 0.4586, 0.1497, 0.6197], ["H", "2i", 0.4828, 0.9542, 0.8207], ["H", "2i", 0.4512, 0.1269, 0.023], ["H", "2i", 0.4467, 0.238, 0.1515], ["H", "2i", 0.4564, 0.8315, 0.5805], ["H", "2i", 0.4325, 0.7093, 0.4779], ["C", "2i", 0.2036, 0.2433, 0.491], ["C", "2i", 0.217, 0.4063, 0.659], ["C", "2i", 0.2131, 0.8146, 0.9073], ["C", "2i", 0.2071, 0.9866, 0.08], ["C", "2i", 0.3146, 0.3338, 0.5103], ["C", "2i", 0.3566, 0.4497, 0.378], ["C", "2i", 0.3004, 0.8432, 0.0076], ["C", "2i", 0.3087, 0.7166, 0.129], ["C", "2i", 0.4799, 0.2293, 0.5196], ["C", "2i", 0.482, 0.8603, 0.9059], ["O", "2i", 0.1446, 0.8768, 0.5202], ["O", "2i", 0.1601, 0.4007, 0.0514], ["O", "2i", 0.1644, 0.2685, 0.3763], ["O", "2i", 0.1757, 0.6946, 0.9214], ["O", "2i", 0.1718, 0.1037, -0.0039], ["O", "2i", 0.1696, 0.3227, 0.7827], ["O", "2i", 0.1592, 0.1398, 0.5951], ["O", "2i", 0.1881, 0.5406, 0.6572], ["O", "2i", 0.1819, 0.9144, 0.8047], ["O", "2i", 0.1707, 0.9926, 0.2176]], "relaxed_in": "r²SCAN+rVV10", "starting_structure": "a measured one from the Crystallography Open Database"}, "ground_state": {"method": "r²SCAN+rVV10", "program": "dft", "energy_above_hull_meV_per_atom": 120, "band_gap_eV": 1.85, "magnetic_order": "ferromagnetic", "kind_of_order_is_decided_in_this_method": false}, "notes_on_the_results": {"notes": ["Under pressure the structure rearranges, with atoms moving by up to 0.13 Å, so the numbers that follow may be far off, and don't count as results. With 2% less and more volume (steps of 0.02 in ln V), and the shape and atoms relaxed, in the same magnetic order, the pressure changes by +0.45 and −0.35 GPa, which is a bulk modulus of 19.9 GPa. Each 1% of volume changes a by 0.52%, b by 0.24% and c by 0.13%, and the angles too. The r²SCAN+rVV10 gap changes by +2 meV when squeezed and by −2 meV when stretched, so dE/d ln V is −0.12 eV and dE/dP is 6.0 meV per GPa. The least direct gap changes by −8 meV when squeezed and by +8 meV when stretched, so its dE/d ln V is 0.39 eV and its dE/dP is −19.5 meV per GPa. The moments are too weak for a slope, at 0.031 μB per atom. From the squeezed cell to the stretched one, the integral of the spin density's size is 0.031, 0.031 and 0.031 μB per atom.", "The remaining notes are on the crystal's structure and ground state.", "The crystal's relaxation moved far from the starting structure.", "Its volume ends 6% smaller than in the measured structure from which it began. The calculation leaves out thermal and zero-point expansion.", "The magnetic order is undecided, since the lowest states are too close to rank with confidence."]}, "run_times": {"this_property": ["r²SCAN+rVV10 relaxation in a fixed cell, 11 runs (76 atoms, 75 k-points, spin-polarised): from 2.8 min (1 step) to 10 min (8 steps) on 16 vCPUs, summing to 72 min.", "r²SCAN+rVV10 single point with band energies, 3 runs (76 atoms, 75 k-points, bands at 67 k-points, spin-polarised): 3.1 to 4.0 min each on 16 vCPUs (Intel Xeon), summing to 10 min.", "Together these used 22 vCPU-hours."]}}